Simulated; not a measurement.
{"formula": "Ti2VSn", "space_group": "Ama2", "property": "magnetic ground state among collinear orders", "method": {"name": "r²SCAN", "program": "dft", "known_error": "On metals of V to Ni other than oxides and halides in our tests, it told rightly whether a magnet has a net moment or is an antiferromagnet in 82 of 96, made strong magnets' net moments 14% too large on average, and gave moments to 13 of 22 that have no magnetic order. Its competing phases and elements may have used any of our builds. Put on one zero, their energies agreed within 0.13 meV per atom in nine of ten, but about one magnetic run in fifty ended in another state."}, "notes": ["The moments are spins alone, and a site's is that within a sphere whose radius is about 0.4 of its atom's shortest bond.", "A label such as Ti2 counts that element's sites, in the structure's order.", "The values with spin–orbit coupling rest on a further run, with no atom moved and the spins started along c. All the others leave it out.", "Plain r²SCAN's moments in the antiferromagnetic metals that we tested were about right where the measured ones are large, but 1 to 2 μB too high where those are about 2 μB or less. Plain r²SCAN also gives moments, small or large, to many metals that have no magnetic order."], "caution": "Some of these results are doubtful; see the notes after them.", "structure": {"cell": {"a": 5.074, "b": 7.387, "c": 7.401}, "sites": [["Ti", "4a", 0, 0, 0], ["Ti", "4b", 0.25, 0.1235, 0.3745], ["V", "4b", 0.25, 0.3785, 0.1166], ["Sn", "4b", 0.25, 0.2466, 0.7479]], "relaxed_in": "r²SCAN", "starting_structure": "a calculated one from the Open Quantum Materials Database"}, "values": {"magnetic_order": "antiferromagnetic", "kind_of_order_is_decided_in_this_method": true, "net_moment_μB_per_formula_unit": 0.0, "site_moments_μB": {"Ti2": [0.75, -0.75], "V": [1.81, -1.81]}, "with_spin_orbit": {"sizes_of_spin_moments_μB": {"Ti": {"from": 0.0, "to": 0.75}, "V": 1.8}}, "without_it_on_the_same_k_points": {"sizes_of_spin_moments_μB": {"Ti": {"from": 0.0, "to": 0.75}, "V": 1.8}}, "list_of_orders": [{"order": "the ground state's order (spins opposed in none of the Ti2–V pairs at 2.55 Å, all at 2.68 Å and all at 3.11 Å)", "energy_meV_per_magnetic_atom": -87}, {"order": "parallel spins (0.2 μB on Ti)", "energy_meV_per_magnetic_atom": 0}, {"order": "parallel spins (0.4 μB on Ti)", "energy_meV_per_magnetic_atom": 18.6}, {"order": "spins opposed in all of the Ti2–V pairs at 2.55 Å, all at 2.68 Å and none at 3.11 Å (0.4 μB on Ti)", "energy_meV_per_magnetic_atom": 28}]}, "ground_state": {"method": "r²SCAN", "program": "dft", "energy_above_hull_meV_per_atom": 66}, "notes_on_the_results": {"notes": ["By their coarse meshes of k-points, the list's energies can be several meV off.", "Spins are opposed in all of the V–V pairs at 3.11 Å. The spins form alternating (101) layers, 2.1 Å apart.", "This is the lowest state found from 18 collinear starts. The list's distances and energies, per V, are from rougher runs with fewer k-points, on one structure close to the final one. With the two compared states relaxed and with the full k-points, this state lies 55 meV per V below parallel spins. The list leaves out further states, from +69 up."]}}